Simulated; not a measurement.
{"formula": "PmMnO3", "space_group": "Pnma", "property": "relaxed structure and formation energy", "method": {"name": "r²SCAN+U (U = 1.7 eV on Mn)", "program": "our DFT code", "known_error": "On oxides and halides with a U in our tests, it missed measured formation enthalpies by 0.03 eV per atom and volumes by 1% on average. Its competing phases and elements may have used any of our builds. Put on one zero, their energies agreed within 0.13 meV per atom in nine of ten, but about one magnetic run in fifty ended in another state."}, "notes": ["A learned potential took the relaxation's first steps, and DFT finished it. No distortion of lower symmetry was looked for, except any that an order of spins or orbitals brings, so the crystal may be unstable against one.", "The hull is built from a list of measured and predicted phases of these elements, in the same method. Most of those were relaxed by a learned potential and then loosely by DFT, which in a few left the potential's cell as it was.", "The energies of the metals with a U, and of O₂, F₂ and Cl₂, each have a shift that is fitted to measured formation enthalpies.", "The density takes Pm's mass number as 145.", "A label such as O1 counts that element's sites, in the structure's order.", "The formation energy is relative to double hcp Pm, Mn's fitted energy and O₂'s fitted energy.", "Pm is calculated as trivalent, with its 4f electrons held in the core, so their moment and levels are left out. Its PAW file is pslibrary's, regenerated with an added f projector that was set by agreement with VASP.", "Holding 4f in the core leaves false steps in formation energy from one lanthanide to the next. In our tests against measurement, and relative to La₂O₃, the sesquioxides in plain r²SCAN are bound too weakly by 0.4 eV for each Pr, 0.25 for Nd and 0.1 for Sm, and too strongly by up to 0.1 for Tb to Er and 0.2 for Tm. Gd's and Lu's, with 4f in the valence, are 0.15 and 0.2 too weak on that scale. The steps are smaller in alloys. The energy above the hull mostly cancels these steps. A frozen 4f shell overstates the lanthanides' contraction. In our r²SCAN tests against measured cells, insulators' volumes were typically 2% too large with Pr or Nd and 1 to 2% too small with Dy to Tm, against 0.5% too large with Y, La or Lu.", "Promethium has no stable isotope, so this crystal is radioactive.", "In our tests on oxides, the gap in r²SCAN with a U missed measured ones by 0.5 eV on average, and was about as often too wide as too narrow.", "r²SCAN+U can choose the wrong magnetic order, or give one to a crystal that really has none."], "caution": "Some of these results are doubtful; see the notes after them.", "structure": {"cell": {"a": 5.865, "b": 7.546, "c": 5.397}, "sites": [["Pm", "4c", 0.0751, 0.25, 0.4841], ["Mn", "4a", 0, 0, 0], ["O", "4c", 0.4737, 0.25, 0.5958], ["O", "8d", 0.1807, 0.5475, 0.7113]], "relaxed_in": "r²SCAN+U (U = 1.7 eV on Mn)", "before_relaxation": {"source": "a calculated one from the Open Quantum Materials Database", "space_group": "Pnma", "cell": {"a": 5.74, "b": 7.639, "c": 5.398}, "sites": [["Pm", "4c", 0.0685, 0.25, 0.4842], ["Mn", "4a", 0, 0, 0], ["O", "4c", 0.4743, 0.25, 0.5976], ["O", "8d", 0.1878, 0.5492, 0.7103]]}}, "values": {"formation_energy_eV_per_atom": -2.992, "energy_above_hull_meV_per_atom": 0, "band_gap_eV": 0.29, "gap_is_direct": false, "least_direct_gap_eV": 0.31, "density_g_per_cm3": 6.89, "volume_Å3_per_atom": 11.94, "magnetic_order_without_4f_moments": "ferromagnetic", "kind_of_order_is_decided_in_this_method": true, "net_moment_without_4f_moments_μB_per_formula_unit": 4.0, "dimensions_of_bonding": 3, "is_polar": false, "nearest_neighbours_Å": {"Mn–O": 1.92, "Pm–O": 2.34}, "neighbours": {"Pm": "8 O at 2.34 to 2.63 Å [1 more O at 3.19 Å]", "Mn": "6 O (2 at 1.92, 2 at 1.96 and 2 at 2.22 Å) [MnO₆ octahedron, uneven bonds]", "O1": "2 Mn at 1.96 Å (148° apart) and 2 Pm at 2.34 and 2.41 Å", "O2": "2 Mn at 1.92 and 2.22 Å and 3 Pm (1 at 2.39, 1 at 2.56 and 1 at 2.63 Å)"}, "shortest_distances_of_other_pairs_Å": {"Pm–Mn": 3.13, "Mn–Mn": 3.77, "Pm–Pm": 3.87}, "lowest_mixture_of_other_formulas": [{"formula": "Pm8Mn7O24", "space_group": "P-1", "share_of_atoms": 0.78, "formation_energy_eV_per_atom": -2.974, "structure_is_by_analogy": true}, {"formula": "MnO", "space_group": "Fm-3m", "share_of_atoms": 0.12, "formation_energy_eV_per_atom": -1.97, "structure_is_from": "the Materials Project"}, {"formula": "Pm2O3", "space_group": "Ia-3", "share_of_atoms": 0.1, "formation_energy_eV_per_atom": -3.763, "structure_is_from": "the Materials Project"}], "energy_above_that_mixture_meV_per_atom": -59}, "notes_on_the_results": {"notes": ["Through its 8 O, Pm shares faces with 2 Mn, edges with 4 Pm and 4 Mn, and corners with 6 Pm and 2 Mn. Through its 6 O, Mn shares faces with 2 Pm, edges with 4 Pm, and corners with 2 Pm and 6 Mn (Mn–O–Mn 148°).", "Another structure of this formula, one built by analogy in space group C2/c, lies 32 meV per atom above the crystal.", "The relaxed crystal is itself among the listed phases, one built by analogy with a form of SmMnO₃.", "The gap depends on the magnetic order: on the k-points of the final runs in r²SCAN+U, an order with opposed spins at +4.9 meV per Mn has a gap about 1.0 eV wider than the given order's.", "Occupations of the d shells' natural orbitals, out of 1 for each spin, with U = 1.7 eV on Mn: Mn, majority 1.00 × 2, 0.99, 0.96, 0.51 and minority 0.24, 0.14, 0.09, 0.08, 0.06.", "The electrons with a U may settle in several states, and this is the lowest that a search found in this cell.", "The band gap is indirect, from a point near k = (0, 0, 0.21) to Γ. At their nearest, the two edges' k-points lie 0.24 Å⁻¹ apart. Both edges of the gap belong to the majority spin. The least direct gap within one spin lies at a point near k = (0, 0, 0.17). Here k is in the reciprocal axes of the conventional cell."]}, "run_times": {"relaxation_and_ground_state": ["The learned potential PET-OMat, first guess at the structure, which DFT may not use (20 atoms): 11 s on 4 vCPUs (AMD EPYC).", "Our DFT code, r²SCAN+U single point, 7 runs (20 atoms, spin-polarised): from 8 s (24 k-points, light settings) to 13 s (64 k-points, light settings) on 4 vCPUs (AMD EPYC), summing to 70 s.", "Our DFT code, r²SCAN+U single point, 23 runs (spin-polarised): from 5 s (20 atoms, 72 k-points, light settings) to 35 s (40 atoms, 96 k-points) on 16 vCPUs (AMD EPYC), summing to 5.7 min.", "Our DFT code, r²SCAN+U search for the lowest filling of the orbitals, 2 runs (20 atoms, spin-polarised, light settings): 8 s (12 k-points) and 8 s (18 k-points) on 4 vCPUs (AMD EPYC).", "Our DFT code, r²SCAN+U relaxation, 4 runs (spin-polarised): from 12 s (20 atoms, 72 k-points, 7 steps) to 69 s (40 atoms, 96 k-points, 6 steps) on 16 vCPUs (AMD EPYC), summing to 2.0 min.", "Our DFT code, r²SCAN+U single point with band energies, 3 runs (20 atoms, 192 k-points, spin-polarised): from 9 s (bands at 6 k-points) to 17 s (bands at 117 k-points) on 16 vCPUs (AMD EPYC), summing to 41 s.", "Together these used 2.3 vCPU-hours."]}}